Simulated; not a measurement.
{"formula": "VNi3", "space_group": "I4/mmm", "property": "relaxed structure and ground state", "method": {"name": "B3LYP", "program": "dft", "in_general": "The crystal is relaxed with density functional theory in a plane-wave PAW code, using B3LYP, a hybrid functional that was fitted to molecules, with a fifth of exact exchange, with spin. DFT starts from a learned potential's guess (PET-MAD or PET-OMat) where that lies near the starting structure, and from the starting structure too where the guess goes far. A few collinear magnetic orders are tried wherever a moment survives, and the relaxation keeps the starting symmetry unless such an order lowers it. All this is at 0 K, for perfectly ordered crystals, without zero-point energy, spin–orbit coupling, a Hubbard U or long-range dispersion forces. Here r²SCAN relaxes each crystal first and searches its magnetic orders. B3LYP then relaxes it again on a coarser k-mesh, and its energy is corrected to the usual mesh by the change that r²SCAN shows between the two. In HSE06, where we tested it, that leaves an error of about 2 meV per atom in an insulator, and up to 20 in a metal. Where both functionals give a crystal no moments and a gap of over 0.15 eV, and r²SCAN shows that the coarser mesh displaces its structure, that is corrected in the same way.", "caveats": ["Elemental Ni's magnetic order and energy are in doubt, since its d orbitals have several states. In our tests in HSE06, a ferromagnet of lower symmetry lay 0.05 eV per atom below the cubic one that was compared."]}, "notes": ["B3LYP began from r²SCAN's result, and ran on a coarser k-mesh. Its energy is corrected to the usual mesh by the change that r²SCAN shows between the two, which in a metal leaves it uncertain by 5 to 20 meV per atom.", "Elemental Ni's magnetic order and energy are in doubt, since its d orbitals have several states. In our tests in HSE06, a ferromagnet of lower symmetry lay 0.05 eV per atom below the cubic one that was compared."], "caution": "Some of these results are doubtful; see the notes after them.", "structure": {"cell": {"a": 3.521, "c": 7.222}, "sites": [["V", "2a", 0, 0, 0], ["Ni", "2b", 0, 0, 0.5], ["Ni", "4d", 0, 0.5, 0.25]], "relaxed_in": "B3LYP", "starting_structure": "a measured one from the Crystallography Open Database", "before_relaxation": {"space_group": "I4/mmm", "cell": {"a": 3.54, "c": 7.22}, "sites": [["V", "2a", 0, 0, 0], ["Ni", "2b", 0, 0, 0.5], ["Ni", "4d", 0, 0.5, 0.25]]}}, "values": {"volume_Å3_per_atom": 11.19, "density_g_per_cm3": 8.42, "band_gap_eV": 0.0, "magnetic_order": "none"}, "measured": ["Measured at an unlisted temperature: a = 3.540 Å and c = 7.220 Å (High Temp. Alloys: Theory Des., Conf. Proc., page 115, 1984; COD 1537762). The relaxed volume is 1.0% smaller."], "notes_on_the_results": {"notes": ["Relaxed VNi₃: space group I4/mmm, 4 atoms in the primitive cell, 11.19 Å³ per atom, 8.42 g/cm³", "Neighbours: V has 12 Ni (4 at 2.49 and 8 at 2.52 Å) [cuboctahedron]. Ni1 has 4 V at 2.49 Å and 8 Ni at 2.52 Å [cuboctahedron]. Ni2 has 8 Ni (4 at 2.49 and 4 at 2.52 Å) and 4 V at 2.52 Å [cuboctahedron]. The shortest V–V distance is 3.52 Å.", "Formation energy: −0.177 eV per atom, from bcc V (space group Im-3m) and ferromagnetic fcc Ni (space group Fm-3m).", "Magnetism: no moments. No lower state with moments came from a search in r²SCAN, or from a start with high spins in B3LYP.", "A second start, with a U on the open shells, didn't converge in at least one of the states that were compared. So a lower state may have been missed, which can lie 0.2 eV per atom below this one.", "r²SCAN had relaxed the crystal to 10.85 Å³ per atom.", "Band gap (B3LYP): none, so it is a metal."]}, "run_times": {"this_calculation": ["r²SCAN single point, 11 runs: from 4 s (4 atoms, 800 k-points, light settings) to 10 s (8 atoms, 432 k-points, spin-polarised, light settings) on 4 vCPUs (AMD EPYC), summing to 64 s.", "r²SCAN single point (8 atoms, 500 k-points, spin-polarised, light settings): 7 s on 16 vCPUs (AMD EPYC).", "r²SCAN relaxation (4 atoms, 864 k-points, 6 steps): 7 s on 4 vCPUs (AMD EPYC).", "r²SCAN relaxation (4 atoms, 4,800 k-points, 7 steps): 10 s on 16 vCPUs (AMD EPYC).", "B3LYP single point, 2 runs (4 atoms, 600 k-points): 59 s and 3.7 min (spin-polarised) on 16 vCPUs (Intel Xeon).", "B3LYP single point, with its SCF unconverged, 2 runs (4 atoms, 600 k-points, spin-polarised): 35 to 38 s each on 16 vCPUs (Intel Xeon).", "B3LYP relaxation (4 atoms, 600 k-points, 5 steps): 3.9 min on 16 vCPUs (Intel Xeon).", "Together these used 2.8 vCPU-hours."]}}